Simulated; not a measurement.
{"formula": "Rb3HCl2", "space_group": "P-3m1", "property": "band gap", "method": {"name": "HSE06, without phonons or spin–orbit coupling, but for the values that name the coupling", "program": "dft"}, "structure": {"cell": {"a": 4.497, "c": 11.082}, "sites": [["Rb", "1a", 0, 0, 0], ["Rb", "2d", "1/3", "2/3", 0.3531], ["H", "1b", 0, 0, 0.5], ["Cl", "2d", "1/3", "2/3", 0.8235]], "relaxed_in": "r²SCAN+rVV10", "starting_structure": "a calculated one from the Open Quantum Materials Database"}, "values": {"band_gap_eV": 4.44, "gap_type": "indirect", "valence_top_at": "H", "conduction_bottom_at": "A", "least_direct_gap_eV": 4.93, "least_direct_gap_at": "A", "band_gap_with_spin_orbit_eV": 4.44}, "ground_state": {"method": "r²SCAN+rVV10", "program": "dft", "energy_above_hull_meV_per_atom": 12, "band_gap_eV": 3.75, "magnetic_order": "none"}, "notes_on_the_results": {"notes": ["Spin–orbit coupling doesn't change the gap in r²SCAN on this structure, and so is taken not to change HSE06's."], "on_the_method": {"known_error": "In our tests on ten ionic halides to which it gave 4 to 6 eV, HSE06 was 1.1 to 2.6 eV narrower than the measured band gap."}}, "run_times": {"this_property": ["HSE06 single point with band energies (6 atoms, 36 k-points, bands at 3 k-points): 5 s on 16 vCPUs (AMD EPYC).", "r²SCAN single point, 2 runs (6 atoms): 4 s (243 k-points) and 6 s (50 k-points) on 4 vCPUs (Intel Xeon).", "r²SCAN single point with band energies, 3 runs (6 atoms, 50 k-points): from 5 s (bands at 7 k-points) to 13 s (bands at 53 k-points) on 4 vCPUs (Intel Xeon), summing to 24 s.", "r²SCAN+SOC single point with band energies (6 atoms, 50 k-points, with a search for the band edges over many further k-points): 6 s on 16 vCPUs (Intel Xeon).", "Together these used 5.2 vCPU-minutes.", "Of these, the runs added for a study of the band edges with spin–orbit coupling (methods run: r²SCAN, r²SCAN+SOC) used 3.9 vCPU-minutes.", "A calculation may also rest on runs that weren't added for it."]}}